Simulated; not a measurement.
{"formula": "KBaB5O9", "space_group": "P2_1/c", "property": "an insulator's quasiparticle gap, as photoemission measures it", "method": {"name": "G₀W₀, starting from the crystal as relaxed in r²SCAN", "program": "dft", "settings": {"start": "HSE06"}, "as_run": ["G₀W₀ from HSE06, by the DFT code, on the structure that r²SCAN relaxed in the DFT code, with the screening's full dependence on frequency and without spin–orbit coupling or phonons."], "by_quantity": ["band gap, least direct gap: G₀W₀ from HSE06"], "in_general": "One step of many-body perturbation theory corrects a starting functional's band edges for screened exchange and correlation. Excitons, phonons and spin–orbit coupling, which usually lower absorption edges, are left out. Started from r²SCAN it averaged 0.1 eV above 24 simple solids' measured gaps, and started from HSE06 0.3, scattering by 0.2. From r²SCAN, shallow filled d levels left gaps too narrow, by 1.4 eV in CuCl and 0.5 in ZnO, probably partly because our basis is incomplete. The DFT code calculates the quasiparticle levels. Our own scripts extrapolate them in plane waves and k-points, interpolate the corrections onto the crystal's denser bands, and for heavy atoms may estimate spin–orbit coupling from its effect in r²SCAN."}, "notes": ["G₀W₀ from HSE06, by the DFT code, on the structure that r²SCAN relaxed in the DFT code, with the screening's full dependence on frequency and without spin–orbit coupling or phonons."], "values": {"band_gap_by_G₀W₀_from_HSE06_in_eV": 8.68, "least_direct_gap_by_G₀W₀_from_HSE06_in_eV": 8.71, "excess_of_the_least_direct_gap_over_the_band_gap_by_G₀W₀_from_HSE06_in_eV": 0.03}, "structure": {"cell": {"a": 6.69, "b": 14.509, "c": 8.482, "beta": 104.49}, "sites": [["K", "4e", 0.0335, 0.0856, 0.3411], ["Ba", "4e", 0.4079, 0.7273, 0.4442], ["B", "4e", 0.0457, 0.1537, 0.8599], ["B", "4e", 0.0847, 0.2443, 0.6185], ["B", "4e", 0.2968, 0.5617, 0.729], ["B", "4e", 0.3313, 0.1155, 0.7288], ["B", "4e", 0.42, 0.548, 0.1739], ["O", "4e", 0.0078, 0.1848, 0.0156], ["O", "4e", 0.0147, 0.7305, 0.7604], ["O", "4e", 0.0912, 0.5744, 0.6964], ["O", "4e", 0.2456, 0.1891, 0.6038], ["O", "4e", 0.2595, 0.1299, 0.8733], ["O", "4e", 0.2828, 0.0256, 0.6529], ["O", "4e", 0.361, 0.6356, 0.1486], ["O", "4e", 0.3691, 0.0264, 0.2698], ["O", "4e", 0.4372, 0.6313, 0.7273]], "relaxed_in": "r²SCAN", "starting_structure": "a measured one from the Crystallography Open Database"}, "notes_on_the_results": {"notes": ["Band gap by G₀W₀: 8.68 eV, indirect, from the zone-boundary point k = (0.5, 0, 0) to Γ. The least direct gap is 8.71 eV, at Γ. Other k-points, in another valley or along a flat band, lie so near an edge in energy that whether the gap is direct is too close to tell. Taken at face value, the valence band is about as high at a point near k = (0.25, 0, 0.25) as at the zone-boundary point k = (0.5, 0, 0). Here k is in the reciprocal axes of the conventional cell.", "In HSE06, G₀W₀'s two edge states lie 6.81 eV apart. With bare exact exchange in place of HSE06's exchange and correlation they would lie 15.0 eV apart, so screening takes back 6.3 eV. The quasiparticles' weights Z are 0.82 at the top and 0.89 at the bottom.", "Convergence: 8 k-points, with the screening and the empty bands cut off at 100 eV, give an unconverged 7.99 eV. Extrapolating the mesh, from 4 and 8 points, changes that by 0.00 eV. Extrapolating the basis, by runs with harder PAW files and cutoffs of up to 260 eV on a coarser mesh, from r²SCAN, and by a remainder that is fitted to higher cutoffs in small cells, changes it by +0.69 eV. The numerical error is about ±0.11 eV, mostly from the basis.", "Spin–orbit coupling changes r²SCAN's gap by under 0.02 eV."], "on_the_method": {"caveats": ["The numerical error is about ±0.11 eV, mostly from the basis."], "uncertainty_of_the_calculation": {"band gap": "0.11 eV"}}}, "run_times": {"this_calculation": ["G₀W₀@HSE06 quasiparticle energies with their ground state (64 atoms, 4 k-points, 1,986 bands, 100 eV screening cutoff): 83 s on 16 vCPUs (AMD EPYC).", "G₀W₀@HSE06 quasiparticle energies with their ground state (64 atoms, 8 k-points, 1,986 bands, 100 eV screening cutoff): 7.0 min on 60 vCPUs (Intel Xeon).", "G₀W₀@r²SCAN quasiparticle energies with their ground state, 2 runs (64 atoms, 2 k-points): 65 s (1,986 bands, 100 eV screening cutoff) and 2.6 min (2,124 bands, 105 eV screening cutoff) on 16 vCPUs (Intel Xeon).", "G₀W₀@r²SCAN quasiparticle energies with their ground state, 2 runs (64 atoms, 2 k-points): 5.0 min (4,012 bands, 165 eV screening cutoff) and 21 min (7,765 bands, 260 eV screening cutoff) on 60 vCPUs (Intel Xeon).", "r²SCAN single point with band energies, 2 runs (64 atoms, 12 k-points, bands at 2 k-points): 9 to 35 s each on 16 vCPUs.", "r²SCAN+SOC single point with band energies (64 atoms, 12 k-points, with a search for the band edges over many further k-points): 89 s on 16 vCPUs (AMD EPYC).", "Together these used 35 vCPU-hours."]}}